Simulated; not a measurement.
{"formula": "MnSn2S3", "space_group": "Pnma", "property": "lattice thermal conductivity", "of": {"temperature_K": 600}, "method": {"name": "the phonons' Boltzmann equation with three-phonon, four-phonon and isotope scattering but none by spins, and wave-like tunnelling between branches, on forces from r²SCAN+rVV10", "program": "The DFT code, phono3py 4.13 and FourPhonon 1.3, with our own scripts for the force constants", "known_error": "In our tests near 300 K, some in PBEsol, crystals that were too anharmonic for this method or had imaginary modes came out at 0.3 to 4 times the measured value."}, "notes": ["The crystal is taken as perfectly ordered, and any mixing of its elements on one kind of site, as in a solid solution, would usually lower the conductivity, and greatly if their masses differ widely.", "An element's sites are numbered in the order in which the structure lists them.", "Wavevectors q are in the reciprocal axes of the conventional cell.", "The values leave out spin–orbit coupling.", "The remaining notes are on the crystal's structure and ground state.", "Without a U, the gap in r²SCAN+rVV10 of a compound with moments on an open d shell can be several times too narrow.", "r²SCAN+rVV10 can choose the wrong magnetic order, or give one to a crystal that really has none."], "caution": "Some of these results are doubtful; see the notes after them.", "values": {"conductivity_W_per_m_K": null}, "structure": {"cell": {"a": 8.435, "b": 4.016, "c": 17.006}, "sites": [["Mn", "4c", 0.1282, 0.25, 0.1301], ["Sn", "4c", 0.0689, 0.25, 0.7364], ["Sn", "4c", 0.1949, 0.25, 0.456], ["S", "4c", 0.02, 0.25, 0.8903], ["S", "4c", 0.1462, 0.25, 0.2716], ["S", "4c", 0.3704, 0.25, 0.0579]], "relaxed_in": "r²SCAN+rVV10", "starting_structure": "a calculated one from the Alexandria database"}, "ground_state": {"method": "r²SCAN+rVV10", "program": "dft", "energy_above_hull_meV_per_atom": 105, "magnetic_order": "antiferromagnetic"}, "notes_on_the_results": {"notes": ["The conductivity isn't settled, since in displacements as large as thermal motion's at 600 K the cubic forces are 34.2% of the harmonic ones, and we trust force constants of the lattice at rest only up to 30%. The fitted force constants give no imaginary phonon.", "Its phonons' widths are on average 13.2% of their frequencies, where we trust this perturbation theory only up to 8%. Much of the heat would pass by tunnelling between modes, which this method overestimates in a crystal of weakly bound layers, chains or molecules. The solution itself came to 0.60 W/(m K), as a mean over directions. That and the figures below may be far off, and count as no values. In our tests, crystals that were too anharmonic mostly came out at 0.4 to 0.9 times their measured conductivities, but CuI at 4 times. The force constants were fitted to the forces in 30 randomly displaced supercells, with Born charges found by perturbation theory with PBEsol+U, on the crystal as relaxed in that, with a U of 3.9 eV on Mn.", "By direction, the solution came to 0.57 W/(m K) along a, 0.78 along b and 0.44 along c. The lowest isn't settled, since much of it is tunnelling between modes, which this method overestimates across weakly bound layers or chains. The middle principal value, 0.57, may be too high, since 52% of it is tunnelling between modes, which this method overestimates across weakly bound chains or molecules.", "The forces are those of the antiferromagnetic state that was calculated, at 0 K. Its spins then have less symmetry than the crystal, so the fit averages the force constants over their domains, and misses the harmonic forces by 1.3%. Heat that the spins carry is left out, and so is their scattering of phonons. That scattering would lower the lattice's part, above all where the spins are disordered. In our test at 300 K, MnF₂, MnO and MnTe, and NiO and Fe₂O₃ with a U, came out at 0.7 to 1.4 times their measured conductivities, but Cr₂O₃ at 3.4 times.", "The heat capacity is 1.70 MJ/(m³ K). In displacements as large as classical thermal motion's, the cubic forces are 34% of the harmonic ones. The strongest bonds set that figure, which says little of a loosely held atom. Over all the modes, most of which carry little heat, the phonons' widths are on average 13.2% of their frequencies. Four-phonon collisions make 19% of the scattering of those that carry the heat.", "Half of the heat is carried by phonons below 31 cm⁻¹, and nine tenths below 149, in a spectrum that reaches 322. Half is carried by free paths of over 4.2 nm, in modes that hold 1.1% of the heat capacity. Half is carried by phonons that are faster than 1.5 km/s, and half by those that live longer than 2.8 ps. These medians follow whichever modes still carry the heat, so more scattering can raise them.", "By frequency, in steps of 20 cm⁻¹ from zero, the shares of the heat are 29, 32, 12, 8, 4, 2, 1, 3, 3 and 1%, with 4% above 200. By branch, counted from the lowest at each wavevector, the first 6 carry 19, 16, 13, 4, 10 and 2%, and the other 66 together 37%.", "These are the 8 modes with the largest shares of the heat on this mesh of 273 wavevectors, each with its number of equivalent wavevectors, its frequency, speed and lifetime, and their joint share: branch 5 at q = (0, 1/13, 1/3), ×4, 29 cm⁻¹, 3.0 km/s, 5.5 ps, 2.9%; branch 3 at q = (0, 1/13, 0), ×2, 22 cm⁻¹, 3.3 km/s, 7.6 ps, 2.8%; branch 1 at q = (0, 0, 1/3), ×2, 11 cm⁻¹, 1.6 km/s, 28 ps, 2.8%; branch 3 at q = (1/7, 0, 0), ×2, 19 cm⁻¹, 3.0 km/s, 10 ps, 2.7%; branch 3 at q = (0, 0, 1/3), ×2, 19 cm⁻¹, 2.8 km/s, 9.1 ps, 2.6%; branch 1 at q = (0, 1/13, 0), ×2, 11 cm⁻¹, 1.7 km/s, 25 ps, 2.4%; branch 2 at q = (0, 1/13, 0), ×2, 15 cm⁻¹, 2.3 km/s, 12 ps, 2.2%; branch 5 at q = (1/7, 1/13, 0), ×4, 32 cm⁻¹, 3.1 km/s, 3.8 ps, 2.0%. The modes nearest Γ also stand for the longer waves that the mesh misses, so their shares, and those of the lowest frequencies, depend on the mesh. The four-phonon rates are sampled at random, so the lifetime and share of a mode that is scattered mostly that way can be far off.", "It would be 14% higher without four-phonon scattering, the same with one isotope of each element, and 1% lower by relaxation times, which treat every collision as resisting the flow. Tunnelling between modes gives 49% of it, or 0.29 W/(m K), which is left out of the shares of the heat above. Our own correction for the longest sound waves, which phono3py's mesh samples poorly, gives 7% of the conductivity. In grains of 100 nm, whose walls scatter every phonon, it is 0.56 W/(m K), or 93% as much. That includes 0.29 W/(m K) of tunnelling, which was calculated again with the walls' scattering added to the modes' widths. Of the heat in those grains, tunnelling aside, half is carried below 34 cm⁻¹ and nine tenths below 157, and the lowest three branches carry 44%. Tunnelling isn't calculated again for the mean values without four-phonon scattering and with one isotope of each element, but is held at 0.29 W/(m K).", "By the fitted force constants, the lowest optical mode at Γ is 25 cm⁻¹, with 66% of its kinetic energy on Sn (37% on Sn1 and 30% on Sn2), 21% on S and 13% on Mn; and the lowest mode of the waves that double the cell, at q = (0, 0, 1/2), is 16 cm⁻¹, moving the atoms mostly along a, with 62% of its kinetic energy on Sn (32% on Sn2 and 31% on Sn1), 24% on S and 14% on Mn. Under 40 cm⁻¹ the fit can be off by tens of cm⁻¹, and can hide a weak instability. A mode can be low because its atoms are heavy, so these shares needn't show which atom is held most loosely.", "At 600 K its phonons are strongly damped. Heat then also shifts their frequencies, which is left out, and can change the value by a third or more.", "Its harmonic spectrum, by frozen waves, leaves it unsettled whether any mode is imaginary."]}, "run_times": {"this_property": ["Drawing of randomly displaced supercells: 3 s on 4 vCPUs (AMD EPYC).", "r²SCAN+rVV10 single point, 32 runs (spin-polarised): from 55 s (192 atoms, 1 k-point) to 5.1 min (144 atoms, 2×2×2 k-mesh) on 16 vCPUs, summing to 72 min.", "r²SCAN+rVV10 single point, 2 runs (240 atoms, 2×2×2 k-mesh, spin-polarised): 5.9 to 6.3 min each on 32 vCPUs (Intel Xeon).", "PBEsol+U single point, 3 runs (48 atoms, spin-polarised): from 17 s (8 k-points) to 40 s (48 k-points) on 16 vCPUs (Intel Xeon), summing to 76 s.", "PBEsol+U search for the lowest filling of the orbitals (48 atoms, 4 k-points, spin-polarised, light settings): 63 s on 4 vCPUs (Intel Xeon).", "PBEsol+U relaxation, 2 runs (48 atoms, spin-polarised): 56 s (48 k-points, 2 steps) and 70 s (16 k-points, 9 steps) on 16 vCPUs (Intel Xeon).", "PBEsol+U single point with band energies, 2 runs (48 atoms, 48 k-points, spin-polarised): 59 s (bands at 5 k-points) and 2.1 min (bands at 63 k-points) on 16 vCPUs (Intel Xeon).", "PBEsol+U DFPT permittivity and Born charges with their ground state (48 atoms, 48 k-points, further k-points of its own for the field's response, spin-polarised): 30 min on 16 vCPUs (Intel Xeon).", "phono3py and FourPhonon, phonon Boltzmann transport with three-phonon scattering and randomly sampled four-phonon processes, after a fit of force constants to given forces (24 atoms, 273 three-phonon q-points): 4.6 min on 16 vCPUs (Intel Xeon).", "Together these used 37 vCPU-hours."]}}